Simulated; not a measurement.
{"property": "capture of carriers at a defect's level", "host": "wurtzite GaN", "formula": "GaN", "space_group": "P6_3mc", "defect": "Mg on a site of Ga next to an interstitial F", "symbol": "Mg_Ga–F_i", "level": "(-1/-2)", "series": ["Capture at the levels of Mg_Ga–F_i in wurtzite GaN", "Capture at the (-1/-2) level of Mg_Ga in wurtzite GaN, alone and with a neighbouring defect", "Capture at the (-1/-2) level of F_i in wurtzite GaN, alone and with a neighbouring defect"], "method": "Every value is calculated by DFT, and not measured, in our plane-wave PAW DFT code. Each is under its method's name: the screened hybrid HSE06; DD-r²SCAN, which is r²SCAN with a share of 1/ε∞ = 0.184 of unscreened exact exchange; the middle-range hybrid HISS; or plain r²SCAN, whose gap is too narrow. The cell has 156 sites, on r²SCAN's lattice, with one mean-value k-point and smooth cutoffs centred on 510 eV (HSE06 and HISS) and 570 eV (DD-r²SCAN and r²SCAN). Each charge's start came from a search of many sites, shapes and spins in r²SCAN and HSE06, on an earlier build. HSE06 relaxed those starts. To find two states that a downhill path joins, one charge's structure is then given the other charge and relaxed. Each method relaxed both states at those spins, and followed each along the line through the minima, with closed shells kept unpolarised. Lower electronic states were searched for at both minima's structures, and not at the other points. The points take a looser SCF tolerance than the default, which moved a test's energy by under 0.2 meV. Where the carrier leaves its orbital on the defect, the difference of the two curves is extended as a straight line. Levels have Kumagai and Oba's correction (Phys. Rev. B 89, 195205), and count from that method's own band edges. The ions beyond the cell are added, as a second vibration that a point charge displaces, to the relaxation energies, Huang–Rhys factors, light, barriers and cross-sections. Cross-sections follow Alkauskas, Yan and Van de Walle (Phys. Rev. B 90, 075202), on each method's anharmonic curves. All take HSE06's electron–phonon coupling with the bands within 26 meV of the edge, uncorrected for the cell's charge, and a point charge's Sommerfeld factor at HSE06's harmonic mean mass. That analysis is by our own code. There is no spin–orbit coupling, dispersion term, vibrational entropy or narrowing of the gap by vibrations.", "lab_check": {"result": "This kind missed most of the marks that were set before it was compared with measurements. Only its levels passed. The figures are HSE06's, mostly for Si, Ge and GaN, and no gate oxide or silicon nitride was checked.", "levels": "Passed in HSE06 and DD-r²SCAN, and missed in the other two. 55 of 57 were found, and missed by 0.13 eV on average (10% of the gap), and by up to 0.67. DD-r²SCAN's missed by 0.13, HISS's by 0.18 and r²SCAN's by 0.28. Differences within a host missed by 0.14 eV, which is 90% of their mean size, though those over 0.2 eV had the right sign in 93% of pairs. The only three in oxides (Ga₂O₃ and ZnO) were all about 0.4 eV too shallow (34 to 71% of their depth). HSE06's gaps of GaN and AlN are 8% too narrow, and the other hybrids' 5 to 16% too wide. Oxides' gaps may be further off.", "relaxation_energies": "Missed. 20 were too large by 0.17 eV on average (53% of the measured mean), as an offset and not a factor, and the other hybrids' were larger still. In GaN about 0.07 eV of that comes from how the measured ones are defined. Changes within a host were good to 28%, and those over 0.1 eV had the right sign in 96% of pairs. Ten phonon energies were 37% too low, largely as they leave out the ions beyond the cell.", "light": "Missed. All 16 energies were too low, by 0.45 eV on average (17%; DD-r²SCAN's missed by 12% and HISS's by 11%) and by up to 1.3 in ZnO, though changes over 0.2 eV within a host all had the right sign. Ten widths in GaN were within 11% on average, but their order was unreliable.", "cross_sections": "Missed badly. 30 of 44 got a value. The 16 that release under three times their relaxation energy were off by a median factor of 10, and by up to 10⁵. The other 14 were off by a median factor of about 6,000, and by up to 10¹⁰ or more, nearly all too low, as were all 7 at attractive centres.", "barriers": "Missed. The cross-sections' own had a value for only 11, which missed by 0.02 eV on average, or as much as their size. Of the 16 classical barriers on the curves, 8 were under 0.1 eV, and the rest were 0.12 to 2.3 eV. So a high barrier or a small cross-section here doesn't show that the real capture is slow."}, "known_error": "A random sample, of 69 levels of 25 defects, was repeated in HSE06 in a cell about twice as large, at one k-point. In gaps over 2 eV the levels moved by 0.3% of the gap on average, the relaxation energies by 1.5% of their mean and the barriers by 5% of theirs. In narrower gaps those were 1.3%, 7% and 27%, the last mostly in a few cases. Cross-sections typically moved under twofold, but at worst by over 10⁵ (in Ge). By the later, fuller set of those repeats, about one in nine distances between the minima, and one in seven Huang–Rhys factors, moved by 10% or more. Searching 26 crossings in all coordinates changed their barriers by about 20% of their mean, and lowered 5 by over 0.1 eV. In a small cell, VASP's HSE06 repeated 172 sums of the two relaxation energies to 0.3% of their mean in the wider gaps, and to 0.5% in the narrower. In one more it ended in another electronic state, and was 55% higher. A barrier that rests on an extended curve is rough. Searching 61 defects again, with three times the random moves, found a lower state at 7 of their 183 stable charges (4%).", "definitions": "Q is the mass-weighted distance along the straight line from the higher charge's minimum (x = 0) to the lower's (x = 1). A charge's relaxation energy is its energy at the other's structure above its own minimum. Its phonon energy is from the cell's curvature along Q about that minimum, and its Huang–Rhys factor counts the phonons in its relaxation. A barrier on the curves is the least classical energy at which the two states meet, with the carrier at its band's edge. Tunnelling or a crossing off the line can make a real activation energy far lower, and a repulsive centre's field adds to it. Marcus's is (released − λ)²/4λ, for the mean relaxation energy λ, where the two are within twofold. A capture is inverted if it releases more than the final charge's relaxation energy. Light's energies are vertical ones, between the level and that band's edge. They're given where they lie in the gap and both charges keep the carrier on the defect, and don't show that it glows. A width is at half height, for a Gaussian. It takes one vibration along the line for all those in the cell, and so is narrower than they would give wherever soft and stiff ones both take part. A cross-section is for direct capture by many phonons alone, into one final structure, and is the coefficient over √(3kT/m), with the density-of-states mass. It leaves out capture through excited or hydrogen-like states, other vibrations, Auger capture and light, so a real one can be far larger. The carrier is taken to be in its band, though many oxides trap holes by themselves. A host's atom between the sites, with an empty site beside it, has sometimes just swung aside by about 1 Å, with its bonds whole. A small v is a vacancy.", "band_gap_eV": {"HSE06": 3.21, "DD-r²SCAN": 3.69, "HISS": 4.06, "r²SCAN": 2.36}, "level_above_valence_band_eV": {"HSE06": 1.38, "DD-r²SCAN": 1.65, "HISS": 1.82, "r²SCAN": 0.86}, "distance_between_the_minima_u½Å": {"HSE06": 3.5, "DD-r²SCAN": 3.44, "HISS": 3.54, "r²SCAN": 3.29}, "longest_move_of_an_atom_Å": {"HSE06": 0.4, "DD-r²SCAN": 0.39, "HISS": 0.41, "r²SCAN": 0.37}, "part_of_each_relaxation_energy_from_ions_beyond_the_cell_eV": 0.14, "states": [{"charge": -1, "net_spin_μB": 1, "structure_in_HSE06": "One Mg lies 0.40 Å from a 4-fold site of Ga, with 1 F at 1.84 Å and 3 N at 2.01 to 2.04 Å. One F lies between the sites, with 1 Mg at 1.84 Å, 6 N at 2.18 to 2.75 Å and 4 Ga at 2.23 to 2.44 Å. Those two atoms are 1.84 Å apart.", "relaxation_is_a_rough_one_from_an_extended_curve_in": "HSE06, DD-r²SCAN and r²SCAN", "relaxation_energy_eV": {"HSE06": 1.03, "DD-r²SCAN": 1.09, "HISS": 1.23, "r²SCAN": 0.86}, "phonon_energy_meV": {"HSE06": 25, "DD-r²SCAN": 26, "HISS": 27, "r²SCAN": 24}, "Huang_Rhys_factor": {"HSE06": 37.0, "DD-r²SCAN": 38.0, "HISS": 41.0, "r²SCAN": 31.0}}, {"charge": -2, "net_spin_μB": 0, "structure_in_HSE06": "One Mg lies on a 4-fold site of Ga, with 1 F at 1.88 Å and 4 N at 2.06 to 2.15 Å. One F lies between the sites, with 1 Mg at 1.88 Å, 4 Ga at 1.98 to 2.57 Å and 6 N at 2.34 to 2.45 Å. Those two atoms are 1.88 Å apart.", "relaxation_energy_eV": {"HSE06": 1.47, "DD-r²SCAN": 1.49, "HISS": 1.55, "r²SCAN": 1.37}, "phonon_energy_meV": {"HSE06": 41, "DD-r²SCAN": 42, "HISS": 41, "r²SCAN": 42}, "Huang_Rhys_factor": {"HSE06": 34.0, "DD-r²SCAN": 34.0, "HISS": 35.0, "r²SCAN": 31.0}}], "electron_capture": {"reaction": "Mg_Ga–F_i(-1) + e⁻ → Mg_Ga–F_i(-2)", "centre": "repulsive", "energy_released_eV": {"HSE06": 1.83, "DD-r²SCAN": 2.05, "HISS": 2.23, "r²SCAN": 1.51}, "barrier_on_the_curves_eV": {"HSE06": 0.03, "DD-r²SCAN": 0.07, "r²SCAN": 0.0}, "Marcus's_barrier_eV": {"HSE06": 0.07, "DD-r²SCAN": 0.11, "HISS": 0.13, "r²SCAN": 0.03}, "emitted_light_eV": {"HSE06": 0.36, "DD-r²SCAN": 0.55, "HISS": 0.69, "r²SCAN": 0.14}, "its_width_at_0_K_eV": {"HISS": 0.49}, "absorbed_light_that_frees_the_carrier_eV": {"HISS": 3.46}, "doubts_on_the_cross_section": "In HSE06 the curves cross close to the minimum at which the coupling was taken, where a coupling that is linear in the move vanishes, so the cross-section may be off tenfold or more, mostly by being too small.", "direct_multiphonon_cross_section_at_300_K_cm²": {"HSE06": 9.2e-20, "DD-r²SCAN": 5.1e-20, "HISS": 2.2e-20}, "its_range_among_the_hybrids_in_decades": 0.6, "in_HSE06": {"coupling_eV_per_u½Å": 0.0049, "coupling_taken_at": "Mg_Ga–F_i(-1)", "Sommerfeld_factor_at_300_K": 0.034, "coefficient_at_300_K_cm³_per_s": 2.4e-12, "cross_section_cm²": {"150 K": 2.2e-20, "450 K": 1.7e-19}, "its_activation_energy_near_300_K_eV": 0.05}}, "hole_capture": {"reaction": "Mg_Ga–F_i(-2) + h⁺ → Mg_Ga–F_i(-1)", "centre": "attractive", "energy_released_eV": {"HSE06": 1.38, "DD-r²SCAN": 1.65, "HISS": 1.82, "r²SCAN": 0.86}, "barrier_rests_on_an_extended_curve_in": "HSE06, DD-r²SCAN, HISS and r²SCAN", "barrier_on_the_curves_eV": {"HSE06": 0.05, "r²SCAN": 0.0}, "Marcus's_barrier_eV": {"HSE06": 0.0, "DD-r²SCAN": 0.02, "HISS": 0.03, "r²SCAN": 0.01}, "emitted_light_eV": {"HISS": 0.59}, "its_width_at_0_K_eV": {"HISS": 0.43}, "absorbed_light_that_frees_the_carrier_eV": {"HSE06": 2.85, "DD-r²SCAN": 3.14, "HISS": 3.37, "r²SCAN": 2.23}, "doubts_on_the_cross_section": "The coupling along the line is very weak, as it is where symmetry forbids it, so other vibrations, or a band just past the edge, may carry the capture. An attractive centre often captures much faster through its hydrogen-like states.", "direct_multiphonon_cross_section_at_300_K_cm²": {"HSE06": 3.9e-16, "DD-r²SCAN": 7.1e-17, "HISS": 5e-17, "r²SCAN": 1.3e-15}, "its_range_among_the_hybrids_in_decades": 0.9, "in_HSE06": {"coupling_eV_per_u½Å": 0.0012, "coupling_taken_at": "Mg_Ga–F_i(-1)", "Sommerfeld_factor_at_300_K": 23.0, "coefficient_at_300_K_cm³_per_s": 4e-09, "cross_section_cm²": {"150 K": 6.5e-16, "450 K": 3.1e-16}, "its_activation_energy_near_300_K_eV": -0.02}}, "agreement_between_methods": {"the_level_lies": {"in the gap's lower half": "HSE06, DD-r²SCAN, HISS and r²SCAN"}, "the_lower_barrier_on_the_curves_is": {"neither, within 0.05 eV or both too high": "HSE06, HISS and r²SCAN", "the electron's": "DD-r²SCAN"}, "the_electron's_capture_is": {"inverted": "HSE06, DD-r²SCAN, HISS and r²SCAN"}, "the_hole's_capture_is": {"inverted": "HSE06, DD-r²SCAN and HISS", "not inverted": "r²SCAN"}, "range_of_λ_among_the_hybrids_as_percent_of_its_mean": 10}, "atoms_in_HSE06": {"orbital_that_takes_the_carrier": "By Löwdin's projections at x = 0.5 and one k-point, which can make like atoms differ, it has 67% on N4 (mostly p), 8% on N7 (mostly p) and 5% on F1 (mostly p), and 4% on the half of the atoms that is furthest from the defect.", "bonds_and_near_distances_that_change_most_Å_from_-1_to_-2": ["N4–Mg1 2.876 → 2.151", "Ga2–F1 2.233 → 1.984", "Ga1–F1 2.232 → 1.982", "N3–Mg1 2.042 → 2.119", "N2–Mg1 2.041 → 2.119", "N1–Mg1 2.005 → 2.059"], "columns": "atom | place at x = 0, in Å from the defect's middle | move to x = 1, in Å | moments at x = 0 and 1, in μB | Bader charges likewise", "nearest_atoms": ["Mg1 | -0.57 -0.33 -0.64 | -0.03 -0.01 0.39 | 0.01 0.00 | 1.70 1.70", "F1 | 0.57 0.33 0.64 | 0.32 0.19 -0.15 | 0.08 0.00 | -0.87 -0.89", "N1 | -2.30 -1.32 -0.92 | 0.01 0.00 0.01 | 0.01 0.00 | -1.82 -1.80", "N2 | -0.69 1.67 -1.04 | -0.01 -0.03 0.05 | 0.00 0.00 | -1.80 -1.79", "N3 | 1.10 -1.43 -1.04 | -0.04 0.01 0.04 | 0.00 0.00 | -1.80 -1.79", "N4 | -0.71 -0.41 2.23 | -0.01 -0.01 -0.34 | 0.70 0.00 | -1.25 -1.75", "Ga1 | 0.91 2.36 -0.24 | 0.02 0.00 -0.01 | 0.00 0.00 | 1.74 1.76", "Ga2 | 2.50 -0.39 -0.24 | 0.01 0.02 -0.01 | 0.00 0.00 | 1.74 1.76", "Ga3 | 1.01 -1.29 2.40 | -0.08 0.03 -0.06 | 0.01 0.00 | 1.72 1.69", "N5 | 2.61 -0.40 1.75 | 0.01 -0.02 0.02 | 0.00 0.00 | -1.66 -1.66", "N6 | 0.96 2.46 1.75 | -0.01 0.02 0.02 | 0.00 0.00 | -1.66 -1.66", "Ga4 | -0.62 1.53 2.40 | -0.01 -0.08 -0.06 | 0.01 0.00 | 1.72 1.69", "N7 | -2.26 -1.30 4.34 | -0.01 -0.01 0.01 | 0.07 0.00 | -1.67 -1.70"]}, "curves_in_HSE06": {"columns": "x | Q in u½Å | the cell's energy in eV above its own minimum, of Mg_Ga–F_i(-1) | of Mg_Ga–F_i(-2). Brackets mark a point that the curve leaves out, as one charge's electrons are changing their state there or before it, and a dash one that wasn't obtained.", "points": ["-1.50 | -5.24 | 2.608 | 5.707", "-1.12 | -3.92 | 1.410 | 4.310", "-0.76 | -2.66 | 0.620 | 3.181", "-0.40 | -1.39 | 0.160 | 2.219", "0.00 | 0.00 | 0.000 | 1.329", "0.25 | 0.88 | 0.057 | 0.846", "0.50 | 1.75 | 0.220 | 0.434", "0.75 | 2.63 | 0.481 | 0.127", "1.00 | 3.50 | (0.769) | 0.000", "1.27 | 4.46 | (1.042) | 0.229", "1.43 | 5.00 | – | 0.645", "1.59 | 5.58 | – | 1.461", "1.74 | 6.10 | – | 2.676"]}, "host_crystal": {"primitive_cell_Å": ["3.1839 0.0000 0.0000", "-1.5920 2.7574 0.0000", "0.0000 0.0000 5.1846"], "supercell_matrix": [[3, -1, 1], [-2, -3, 2], [1, -2, -2]], "nearest_image_Å": 12.6, "means_over_directions_in_r²SCAN": {"optical_permittivity": 5.43, "static_permittivity": 9.95, "mean_longitudinal_optical_phonon_meV": 91}, "masses_of_one_band_and_valley_in_HSE06": {"electron": {"density_of_states": 0.2, "harmonic_mean": 0.2}, "hole": {"density_of_states": 1.4, "harmonic_mean": 0.51}}}, "run_times": ["HSE06 relaxation and search for lower electronic states in our DFT code, 3 runs (157 atoms): 20 to 23 s each on one H100.", "HSE06 in our DFT code: both charges' relaxations, the points of both curves, and the searches for lower electronic states (157 atoms): 165 s on one H100.", "HSE06 relaxation of the perfect supercell, and band edges in the primitive cell, in our DFT code (156 atoms): 16 s on one H200.", "HSE06 electron–phonon couplings with the band edges in our DFT code (157 atoms): 138 s on one H100.", "DD-r²SCAN in our DFT code: both charges' relaxations, the points of both curves, and the searches for lower electronic states (157 atoms): 221 s on one H100.", "DD-r²SCAN relaxation of the perfect supercell, and band edges in the primitive cell, in our DFT code (156 atoms): 23 s on one H200.", "HISS in our DFT code: both charges' relaxations, the points of both curves, and the searches for lower electronic states (157 atoms): 226 s on one H100.", "HISS relaxation of the perfect supercell, and band edges in the primitive cell, in our DFT code (156 atoms): 27 s on one H200.", "r²SCAN in our DFT code: both charges' relaxations, the points of both curves, and the searches for lower electronic states (157 atoms): 992 s on 32 vCPUs (AMD EPYC 9755).", "r²SCAN relaxation of the perfect supercell, and band edges in the primitive cell, in our DFT code (156 atoms): 24 s on 32 vCPUs (AMD EPYC)."]}